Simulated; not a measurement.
{"formula": "IrZn6", "space_group": "Cmmm", "property": "orbital make-up of the electronic states", "method": {"name": "r²SCAN, with Löwdin's projections of the states", "program": "our DFT code", "known_error": "In our tests on 61 crystals, our DFT code and VASP agreed within 0.05 eV on a centre and 1 point on a share nine times in ten, but another choice of orbitals often changes a share by 10 to 60% of itself, and typically moves a centre by 0.1 eV, or by 0.3 for an early metal's d and 0.7 for a metal's p."}, "notes": ["Our DFT code projects the states on free atoms' orbitals, made orthogonal by Löwdin's method, and our own script averages over energy, so counts and shares are approximate.", "A shell's centre is the mean energy of the middle 80% of its filled states, over all its element's atoms, and its marks are the means around their 10% and 90% points. Its count includes its share of the bonds, so a formally empty shell has one too.", "In our tests against measurement (in arXiv:1505.05245 and arXiv:2007.11150), r²SCAN put the d states of Zn and Cd 1.6 to 3.2 eV too high.", "Energies are from the Fermi level, and states are counted down to −12 eV, or −17 for Zn 3d. A shell may have gaps between its marks, so its centre is a mean and needn't be a level. Weight in a distant band can pull a mark far out, and the centre too.", "Densities of states are of both spins, and are converged to about 5%, except beside narrow peaks and in dips. Those at the Fermi level are averaged over about 0.1 eV, so beside a steep edge they take in its tail.", "These states are calculated without spin–orbit coupling, which would split Ir 5d."], "caution": "Some of these results are doubtful; see the notes after them.", "values": {"filled_shells": {"Ir 5d": {"electrons_per_atom": 8.6, "centre_eV": -2.8, "lower_mark_eV": -5.7, "upper_mark_eV": -1.3}, "Zn 3d": {"electrons_per_atom": 10.0, "centre_eV": -7.59, "lower_mark_eV": -8.3, "upper_mark_eV": -7.0}}, "states_at_the_fermi_level_per_eV_per_atom": 0.29, "mean_states_per_eV_per_atom_in_ranges_from_the_fermi_level": {"−1.5 to 0 eV": 0.32, "−0.3 to 0 eV": 0.28, "0 to 0.3 eV": 0.3, "0 to 1.5 eV": 0.23}, "shares_at_the_fermi_level_percent": {"Ir 5d": 24, "Zn 3d": 2, "the rest": 74}, "states_at_the_fermi_level_per_eV_per_atom_of_its_element": {"Ir 5d": 0.49, "Zn 3d": 0.008}}, "structure": {"cell": {"a": 6.494, "b": 7.984, "c": 4.006}, "sites": [["Ir", "2a", 0, 0, 0], ["Zn", "4e", 0.25, 0.25, 0], ["Zn", "4h", 0.3014, 0, 0.5], ["Zn", "4j", 0, 0.2131, 0.5]], "relaxed_in": "r²SCAN", "starting_structure": "a calculated one, made by putting other elements into a structure from the Materials Project or the Crystallography Open Database and relaxing it with the learned potential PET-OMat"}, "ground_state": {"method": "r²SCAN", "program": "our DFT code", "energy_above_hull_meV_per_atom": 23, "magnetic_order": "none"}, "notes_on_the_results": {"notes": ["Within 1.5 eV of the Fermi level the density of states, per eV and atom and averaged over about 0.1 eV, is highest (0.52) at the lower end of that range. Within 1.5 eV of the Fermi level it is lowest (0.16) at the upper end of that range.", "The rest of the states lies in shells that aren't named, such as most elements' outer s, or in no orbital, as between the atoms. At the Fermi level it is so large that the named shells are a poor description. Most metals' empty p shells aren't projected on, so their neighbours' counts and shares take in part of that weight."]}, "run_times": {"this_property": ["Our DFT code, r²SCAN single point with density of states (7 atoms, 441 k-points, 2,704-point k-mesh for the density of states): 14 s on 16 vCPUs (AMD EPYC)."]}}